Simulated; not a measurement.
{"formula": "Cu11Mn13O32", "space_group": "C2/m", "property": "magnetic ground state among collinear orders", "method": {"name": "r²SCAN+U (U = 3 eV on Cu and 1.7 eV on Mn)", "program": "dft", "known_error": "On oxides and halides with a U in our tests, it told rightly whether a magnet has a net moment or is an antiferromagnet in 158 of 184, missed measured ordered moments by 0.3 μB on average, and gave an order to 10 of 11 that really have none. Its competing phases and elements may have used any of our builds. Put on one zero, their energies agreed within 0.13 meV per atom in nine of ten, but about one magnetic run in fifty ended in another state."}, "notes": ["The moments are spins alone, and a site's is that within a sphere whose radius is about 0.4 of its atom's shortest bond.", "A label such as Cu1 counts that element's sites, in the structure's order."], "caution": "Some of these results are doubtful; see the notes after them.", "values": {"magnetic_order": "ferrimagnetic", "kind_of_order_is_decided_in_this_method": false, "net_moment_μB_per_formula_unit": 38.0, "magnetisation_T": 0.77, "site_moments_μB": {"Cu1": -0.64, "Cu2": -0.18, "Cu3": -0.19, "Cu4": -0.19, "Cu5": -0.66, "Cu6": -0.16, "Mn1": 2.9, "Mn2": 3.42, "Mn3": 2.89, "Mn4": 2.81, "Mn5": 2.79, "O2": -0.09, "O3": -0.06, "O6": -0.1, "O7": -0.08, "O9": -0.13, "O10": -0.12, "O11": -0.07, "O12": -0.12}, "list_of_orders": [{"order": "the ground state's order (spins opposed in all of the Cu1–Mn2 pairs at 2.84 Å, all of the Cu5–Mn3 pairs at 2.90 Å and all of the Cu5–Mn1 pairs at 2.90 Å)", "energy_meV_per_magnetic_atom": -19.2}, {"order": "spins opposed in all of the Cu1–Mn2 pairs at 2.84 Å, all of the Cu5–Mn3 pairs at 2.90 Å and none of the Cu5–Mn1 pairs at 2.90 Å", "energy_meV_per_magnetic_atom": -13.3}, {"order": "spins opposed in all of the Cu1–Mn2 pairs at 2.84 Å, all of the Cu5–Mn3 pairs at 2.90 Å and half of the Cu5–Mn1 pairs at 2.90 Å", "energy_meV_per_magnetic_atom": -12.3}, {"order": "parallel spins", "energy_meV_per_magnetic_atom": 0}]}, "structure": {"cell": {"a": 10.523, "b": 5.791, "c": 19.13, "beta": 98.03}, "sites": [["Cu", "2a", 0, 0, 0], ["Cu", "4i", 0.1051, 0, 0.288], ["Cu", "4i", 0.1539, 0, 0.4646], ["Cu", "4i", 0.3634, 0, 0.0338], ["Cu", "4i", 0.3707, 0, 0.624], ["Cu", "4i", 0.4189, 0, 0.2174], ["Mn", "2d", 0, 0.5, 0.5], ["Mn", "4i", 0.1094, 0, 0.873], ["Mn", "4i", 0.2417, 0, 0.748], ["Mn", "8j", 0.1401, 0.2458, 0.1262], ["Mn", "8j", 0.1206, 0.2499, 0.6239], ["O", "4i", 0.0885, 0, 0.1826], ["O", "4i", 0.0748, 0, 0.685], ["O", "4i", 0.1976, 0, 0.0739], ["O", "4i", 0.1665, 0, 0.5689], ["O", "4i", 0.3098, 0, 0.929], ["O", "4i", 0.3338, 0, 0.4375], ["O", "4i", 0.4035, 0, 0.8108], ["O", "4i", 0.4242, 0, 0.3211], ["O", "8j", 0.0446, 0.2764, 0.4332], ["O", "8j", 0.0281, 0.2275, 0.926], ["O", "8j", 0.1913, 0.2205, 0.8153], ["O", "8j", 0.2141, 0.2764, 0.3184]], "relaxed_in": "r²SCAN+U (U = 3 eV on Cu and 1.7 eV on Mn)", "starting_structure": "a calculated one from the Materials Project"}, "ground_state": {"method": "r²SCAN+U", "program": "dft", "energy_above_hull_meV_per_atom": 20}, "notes_on_the_results": {"notes": ["By their coarse meshes of k-points, the list's energies can be several meV off.", "Spins are opposed in all of the Cu1–Mn2 pairs at 2.83 Å and in none of the Mn4–Mn4 pairs at 2.85 Å.", "This is the lowest state found from 83 collinear starts. The list's distances and energies, per magnetic atom, are from rougher runs with fewer k-points, on the structure relaxed from parallel spins. With the two compared states relaxed and with the full k-points, this state lies 19.7 meV per magnetic atom below parallel spins. The list leaves out further states, from −10.4 up. The atoms that count as magnetic here are 3/11 of the Cu and all of the Mn.", "The electrons with a U may settle in several states, and this is the lowest that a search found in this cell.", "It is a half-metal, with its gap in the minority spin.", "The crystal comes out as a metal with its U, which suits insulators: a U favours moments, and an order of charges or orbitals that would open a gap can be missed."]}}